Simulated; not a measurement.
{"formula": "Cs2AgF4", "space_group": "Cmce", "property": "band gap and magnetic moments under pressure", "method": {"name": "r²SCAN, from cells of slightly less and more volume with the shape and atoms relaxed, at 0 K", "program": "dft", "known_error": "In our tests of r²SCAN on nine mostly stiff crystals without moments, the gap's dE/d ln V was on average 1.0 eV from the measured one and its dE/dP 7 meV per GPa, though a soft crystal's error per GPa can be many times that, and those tests say nothing of a magnet's slopes."}, "notes": ["The remaining notes are on the crystal's structure and ground state.", "r²SCAN can choose the wrong magnetic order, or give one to a crystal that really has none."], "caution": "The crystal's structure or ground state is in some doubt; see the notes after the results.", "structure": {"cell": {"a": 14.309, "b": 6.45, "c": 6.45}, "sites": [["Cs", "8d", 0.3571, 0, 0], ["Ag", "4a", 0, 0, 0], ["F", "8d", 0.1491, 0, 0], ["F", "8f", 0, 0.2307, 0.2307]], "relaxed_in": "r²SCAN", "starting_structure": "a calculated one from the Materials Project"}, "values": {"gap_slope_with_pressure_meV_per_GPa": -106, "gap_slope_with_log_volume_eV": 3.25, "least_direct_gap_slope_with_log_volume_eV": 4.08, "log_moment_slope_with_log_volume": 0.11, "hydrostatic_bulk_modulus_GPa": 30.5}, "ground_state": {"method": "r²SCAN", "program": "dft", "energy_above_hull_meV_per_atom": 0, "band_gap_eV": 0.76, "magnetic_order": "ferromagnetic", "kind_of_order_is_decided_in_this_method": false}, "notes_on_the_results": {"notes": ["With 2% less and more volume (steps of 0.02 in ln V), and the shape and atoms relaxed, in the same magnetic order, the pressure changes by +0.65 and −0.57 GPa, which is a bulk modulus of 30.5 GPa. Each 1% of volume changes a by 0.23%, b by 0.38% and c by 0.38%.", "The r²SCAN gap changes by −67 meV when squeezed and by +63 meV when stretched, so dE/d ln V is 3.25 eV and dE/dP is −106.5 meV per GPa.", "The least direct gap changes by −81 meV when squeezed and by +83 meV when stretched, so its dE/d ln V is 4.08 eV and its dE/dP is −133.9 meV per GPa.", "The integral of the spin density's size, which is 0.16 μB per atom, changes by −0.21% when squeezed and by +0.21% when stretched, so d ln m/d ln V is 0.11. The net moment doesn't change.", "The remaining notes are on the crystal's structure and ground state.", "The magnetic order is undecided, since the lowest states are too close to rank with confidence.", "Without a U, the gap in r²SCAN of a compound with moments on an open d shell can be several times too narrow."]}, "run_times": {"this_property": ["r²SCAN relaxation in a fixed cell, 6 runs (14 atoms, 128 k-points, spin-polarised): from 13 s (1 step) to 59 s (3 steps) on 16 vCPUs (AMD EPYC), summing to 2.6 min.", "r²SCAN single point with band energies, 3 runs (14 atoms, 128 k-points, bands at 30 k-points, spin-polarised): 14 to 20 s each on 16 vCPUs (AMD EPYC), summing to 48 s.", "Together these used 55 vCPU-minutes."]}}